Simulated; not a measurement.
{"formula": "NbSnSb", "space_group": "Fmmm", "property": "optical response and colour of a metal", "method": {"name": "r²SCAN", "program": "dft", "known_error": "In our tests on 21 metals, its reflectance near 633 nm missed the measured one by 4 percentage points in the median, but by 19 to 28 in copper, TiN and AuAl₂, and in an earlier test by 38 in VN."}, "notes": ["The spectrum is that of independent particles, without local fields or spin–orbit coupling. The free electrons' damping isn't calculated, but taken as 0.1 eV. The transitions between bands are smeared by 0.1 eV, and their lifetimes, which would smooth peaks and dips, are left out.", "A reflectance is a flat surface's at normal incidence, and the colour is that of its mirror reflection in daylight. They and ε are means over polarisations. The film is free-standing and has that mean ε, and the sunlight is AM1.5G. The sphere is far smaller than the wavelength, and a value for a range is a mean over photon energy. The dip is the lowest clear local minimum from 390 to 750 nm, and its place is only rough.", "The lowest plasmon is taken as the first energy at which ε₁ rises through zero with an ε₂ under 2, or under 5 if that zero is sharp. The strongest peak of energy loss can lie far higher. Over 8 eV ε₁ often grazes zero, so the plasmon can be many eV wide, and another zero could have counted. Its energy hasn't been tested against measurement.", "The remaining notes are on the crystal's structure and ground state.", "r²SCAN puts grey tin, the reference for Sn, about 0.1 eV per atom too far below white tin, the metal (against the real difference in Mehl et al., arXiv:2010.07168). So a metal's formation energy can be about 0.1 eV too high for each Sn atom, as our fit to measured intermetallics also finds, with a wide scatter. That changes its energy above the hull only where elemental Sn is a competing phase."], "caution": "The crystal's structure or ground state is in some doubt; see the notes after the results.", "structure": {"cell": {"a": 5.711, "b": 9.456, "c": 9.831}, "sites": [["Nb", "8f", 0.25, 0.25, 0.25], ["Sn", "8h", 0, 0.1539, 0], ["Sb", "8i", 0, 0, 0.3507]], "relaxed_in": "r²SCAN", "starting_structure": "a calculated one from the Materials Project"}, "values": {"unscreened_plasma_energy_of_free_electrons_eV": 2.95, "least_unscreened_plasma_energy_over_polarisations_eV": 2.71, "polarisation_of_plasmon_and_onset": "along b", "lowest_plasmon_eV": 16.73, "interband_onset_eV": null, "reflectance_percent": {"450 nm": 53, "550 nm": 51, "633 nm": 50, "650 nm": 50}, "permittivity_at_633_nm": {"ε1": 16, "ε2": 23}, "dip_in_reflectance": {"wavelength_nm": 720, "reflectance_percent": 48}, "interband_ε2": {"0.5 eV": 30, "0.75 eV": 37, "1 eV": 23, "1.25 eV": 22, "1.5 eV": 21, "2 eV": 23, "3 eV": 23, "5 eV": 13}, "colour_CIELAB": {"L*": 77, "a*": 0, "b*": -1, "C*": 1}, "sunlight_absorbed_by_an_opaque_piece_percent": 48, "daylight_through_a_10_nm_film_percent": 18, "width_of_hyperbolic_range_eV": 0.0, "absorption_of_a_small_sphere_in_water_um2_per_um3": {"400 to 700 nm": 7.9, "700 to 1350 nm": 4.3}, "mean_interband_ε2_from_800_to_2500_nm": 27}, "ground_state": {"method": "r²SCAN", "program": "dft", "energy_above_hull_meV_per_atom": 36, "magnetic_order": "none"}, "notes_on_the_results": {"notes": ["The free electrons' plasma energy is 2.95 eV (2.9 along a, 3.3 along b and 2.7 along c). The plasmon is given for light polarised along b, where the crystal conducts best. That polarisation's ε₁ first rises through zero at 0.55 eV, but with an ε₂ of 47 that is too damped to count as a plasmon. The lowest zero that is sharp, or has little loss, is the plasmon at 16.73 eV.", "Up to 8 eV, the mean ε₂ of the transitions between bands has local peaks of 37 at 0.7 eV and 26 at 3.4 eV. For light polarised along b, the ε₂ of the transitions between bands is already over 1 at 0.3 eV, the lowest energy that is looked at, so no onset is given. A clear window, in which it stays under 1 just above the plasmon, is looked for only where the plasmon lies under 5 eV.", "At 633 nm, depending on the polarisation, it reflects 54% along a, 44% along b and 53% along c, a contrast of 9 points by the unrounded values.", "The absorption of a small sphere of it in water has no strong, clear peak between 0.5 and 5 eV, but rises to 37 μm² per μm³ by 5 eV. The sphere's plasmon needs ε₁ near −3.5 and a small ε₂.", "From 3.41 eV to 4.00 eV, ε₁ is negative for one polarisation and positive for another, and that is the widest of several such stretches. But to count as hyperbolic it has to be larger in size than ε₂ in both, and no such range is 0.05 eV wide. Within that stretch it comes nearest at 3.84 eV, where ε is −4.5 + 19i along a, −0.97 + 25i along b and 4.8 + 21i along c.", "The remaining notes are on the crystal's structure and ground state.", "Another structure of this formula, one from Alexandria in space group Fddd, lies 16 meV per atom below the crystal."]}, "run_times": {"this_property": ["r²SCAN single point with independent-particle optics (6 atoms, 8×8×8 k-mesh, 48 empty bands, k·p interpolation between the k-points): 7.0 min on 4 vCPUs (AMD EPYC)."]}}